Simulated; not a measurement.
{"molecule": "AlF3(CO)", "what": "The cross section and rate for the ionisation of carbonyltrifluoroaluminium by electrons, with its polarisability, in the gas", "formula": "CAlF3O", "ligands": {"CO": "carbonyl"}, "about": "Each species is calculated as one molecule in vacuum, in its lowest form found. Molecules are chosen to fill series, and some have never been made.", "series": ["The ions of MF3(CO), in the gas", "The ions of Al(CO)X3, in the gas", "The ions of AlF3L (L neutral), in the gas"], "method": {"structure": "The lowest form found of the neutral, a singlet, from starts that the learned potential OrbMol-v2 proposed. It was relaxed in ωB97X-D3(BJ), in PySCF.", "cross_section": "The binary-encounter-Bethe (BEB) model of Kim and Rudd (Phys. Rev. A 50, 3954), a formula with no fitted constant, on the binding and kinetic energies of Hartree–Fock orbitals from PySCF 2.15.1. Those are in def2-TZVP. The level with the largest share (100%) of the orbital that ωB97X-D3(BJ)'s ion lacks is moved to ωB97M-V's vertical ionisation energy, as is any that lies above that, and the others keep Hartree–Fock's energies, which are often too deep. The rates depend strongly on those levels, so they're rougher than the peak. It's the total over all the ions that a collision gives, but leaves out excitation followed by autoionisation. Orbitals of like energies are listed together. Atoms beyond Ne have that basis uncontracted, and SBKJC core potentials, after Huo and Kim (Chem. Phys. Lett. 319, 576). Ionisation from those cores is left out.", "on_G₀W₀'s_levels": "The same sum, on ωB97X-D3(BJ)'s orbitals in that basis, with their binding energies from PySCF's G₀W₀ (density-fitted, by analytic continuation), and with no level moved. Each estimates a band of the photoelectron spectrum, without spin–orbit coupling, though beyond about 20 eV a real band often breaks up into satellites. Levels that DFT puts deeper than 40 eV only keep DFT's energies, and are marked so. A level's make-up is Löwdin's, in the free atoms' orbitals.", "dipole_and_polarisability": "ωB97M-V without its VV10 term, in PySCF, with all electrons in x2c-TZVPPall and diffuse functions. The polarisability is the electronic part alone, from the dipole in small static fields."}, "checks_against_measurements": ["On 13 measured peak cross sections of main-group molecules (etchants, CO2 and halides of Si, Ga, Ge and Sn), BEB on Hartree–Fock's levels is off by a mean of 1.54 Å² (20.6%), and it misses the limits that were set beforehand (20% in values, 50% in their differences, and 85% of those with the right sign). Its mean signed error is -9.8%, and its largest is 3.71 Å². Its differences between related molecules are 38% off, and 10 of the 11 that are clearly not zero have the right sign. On those 13, BEB on G₀W₀'s levels is off by 22.7%, and misses the limits too. On 7 more (alcohols, oxides of nitrogen and C2H2), which are too few to judge, the two are off by 12.5% and 20.6%, or 16.1% and 19.5% with a rough value for SiMe4.", "The rates, and the cross sections away from the peak, aren't checked.", "On 240 measured photoelectron bands up to 20 eV, of 50 small closed-shell molecules with no metal (matched in order), G₀W₀ is off by a mean of 0.24 eV (1.6%) and at most 1.0 eV, which passes the limit of 3% that was set beforehand. On 58 measured first bands of closed shells, many with heavy atoms, G₀W₀ is off by a mean of 0.15 eV (1.3%) and at most 0.5 eV, which passes the limit of 3% that was set beforehand. Radicals' aren't checked.", "On 16 measured polarisabilities (of hydrides, halides, three metallocenes and OsO4), ωB97M-V is off by a mean of 0.31 Å³ (3.6%), which passes the limit of 6% that was set beforehand, as do its trends. It had no case like this one, so this counts as unchecked."], "doubts": ["Some of these results are doubtful; see the notes after them."], "vertical_ionisation_energy_eV": {"ωB97M-V": 14.07, "PBE0-D3(BJ)": 13.57, "r²SCAN-D4": 13.06, "B2GP-PLYP-D3(BJ)": 14.21, "CCSD(T)": 14.67}, "Hartree–Fock_orbitals_[binding_eV,kinetic_eV,electrons]": [[16.6, 85.6, 2, "moved to the ionisation energy"], [17.0, 79.7, 6], [17.3, 81.0, 4], [18.2, 79.0, 4], [18.8, 65.9, 2], [19.6, 54.4, 4], [20.3, 53.8, 2], [24.1, 71.3, 2], [42.1, 103.9, 6], [43.8, 79.3, 2], [311.6, 436.1, 2], [564.7, 794.4, 2], [714.6, 1013.4, 6]], "BEB_cross_section_Å²": {"15 eV": 0.0283, "20 eV": 0.588, "30 eV": 2.88, "50 eV": 5.46, "70 eV": 6.6, "100 eV": 7.14, "200 eV": 6.58, "500 eV": 4.35, "1000 eV": 2.77}, "its_peak": {"eV": 114, "Å²": 7.18}, "BEB_rate_coefficient_for_Maxwellian_electrons_m³_per_s": {"kT = 2 eV": {"value": 1e-17, "with_the_methods'_highest_and_lowest_ionisation_energies": [9e-18, 1.4e-17]}, "kT = 3 eV": {"value": 2.1e-16, "with_the_methods'_highest_and_lowest_ionisation_energies": [2e-16, 2.5e-16]}, "kT = 5 eV": {"value": 2.9e-15, "with_the_methods'_highest_and_lowest_ionisation_energies": [2.8e-15, 3.1e-15]}, "kT = 10 eV": {"value": 2.7e-14, "with_the_methods'_highest_and_lowest_ionisation_energies": [2.6e-14, 2.8e-14]}}, "on_G₀W₀'s_levels": {"G₀W₀_levels_[binding_eV,kinetic_eV,electrons,make-up]": [[14.6, 87.5, 2, "100% F 2p"], [15.2, 81.4, 10, "95% F 2p"], [16.4, 79.8, 4, "95% F 2p"], [17.0, 70.4, 2, "76% F 2p"], [18.6, 48.4, 2, "24% C 2p, 21% C 2s"], [19.1, 55.9, 4, "69% O 2p, 28% C 2p"], [21.9, 71.2, 2, "56% O 2p, 21% O 2s"], [36.3, 104.6, 6, "89% F 2s"], [38.0, 80.6, 2, "57% O 2s"], [285.1, 435.3, 2, "99% C 1s", "DFT's"], [528.0, 793.7, 2, "100% O 1s", "DFT's"], [672.8, 1012.9, 6, "100% F 1s", "DFT's"]], "BEB_cross_section_Å²": {"15 eV": 0.00956, "20 eV": 1.11, "30 eV": 3.73, "50 eV": 6.56, "70 eV": 7.73, "100 eV": 8.23, "200 eV": 7.46, "500 eV": 4.87, "1000 eV": 3.09}, "its_peak": {"eV": 108, "Å²": 8.25}, "BEB_rate_coefficient_for_Maxwellian_electrons_m³_per_s": {"kT = 2 eV": 2e-17, "kT = 3 eV": 3.6e-16, "kT = 5 eV": 4.3e-15, "kT = 10 eV": 3.5e-14}, "agreement": "Its first level, at 14.64 eV, is 4% above ωB97M-V's vertical ionisation energy. Its peak is 15% above that on Hartree–Fock's levels, and its rate at kT = 3 eV is 69% above theirs."}, "in_ωB97M-V": {"dipole_moment_D": 3.3, "mean_polarisability_Å³": 4.97}, "atoms_in_ωB97X-D3(BJ)_Å": "Al 0.000 0.000 0.000; F -0.012 -0.958 -1.344; F -1.289 0.993 0.275; F 0.949 -0.440 1.276; C 1.346 1.560 -0.807; O 2.021 2.349 -1.216", "notes_on_the_results": {"doubts": ["ωB97M-V is 0.61 eV from CCSD(T) for the vertical ionisation energy, so the main value is unsure."]}, "run_times": ["ωB97X-D3(BJ) relaxations of a neutral species, with its vibrations, and its single points in four functionals and with spin–orbit coupling, and its ions at that structure, its Hartree–Fock orbitals and its dipole in small fields, in PySCF (6 atoms): 335 s on 4 vCPUs (Intel Xeon).", "ωB97X-D3(BJ) single points of a neutral and its cation, with the neutral's Hartree–Fock orbitals and G0W0 levels, in PySCF (6 atoms): 44 s on 4 vCPUs (Intel Xeon)."]}